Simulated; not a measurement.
{"formula": "NiCu3", "space_group": "Pm-3m", "property": "phonon spectrum", "method": {"name": "harmonic phonons by finite displacements in r²SCAN", "program": "The DFT code for the forces and phonopy 4.13 for the interpolation, with our own scripts for the force constants and sums", "known_error": "In our tests on crystals that r²SCAN makes metals without moments, the entropy at 298 K was typically 2% from the measured one and at worst 13% too low (13 crystals), the highest optical frequency at Γ, without any longitudinal shift, typically 4% and at worst 14% (14), and the zone's boundary wasn't tested."}, "notes": ["The force constants are from frozen waves at 6 distinct wavevectors, on a superlattice that is at least 12 Å across.", "The electrons are smeared by 0.15 eV, which weakens any anomaly that comes from the Fermi surface.", "The sums over the modes are given whether or not the crystal survives to each temperature, and leave out anharmonicity, thermal expansion and the electrons' part.", "The k-points can move a metal's low modes far: in our tests a denser mesh raised one by half in one metal, and made a large imaginary one real in another.", "An instability that the Fermi surface causes between the calculated wavevectors could be missed, as could a weak one to a uniform strain.", "The Debye temperature is that of a Debye spectrum with the same mean frequency, and can lie far from the usual one, which rests on the sound waves.", "The dispersion's lines are in the reciprocal axes of the conventional cell, and run from Γ up to the wave that doubles the primitive cell. A point with * is interpolated, which is least sure for the lowest branches, and can make a real mode imaginary."], "structure": {"cell": {"a": 3.544}, "sites": [["Ni", "1a", 0, 0, 0], ["Cu", "3c", 0, 0.5, 0.5]], "relaxed_in": "r²SCAN", "starting_structure": "an ordered model of a disordered alloy, made by putting other elements into a structure from the Materials Project or the Crystallography Open Database and relaxing it with the learned potential PET-OMat"}, "values": {"has_imaginary_modes": false, "highest_frequency_cm-1": 278, "optical_frequencies_at_gamma_cm-1": [184, 184, 184, 198, 198, 198, 270, 270, 270], "frequencies_at_zone_boundary_cm-1": {"R": [120, 120, 120, 130, 130, 130, 130, 130, 277, 278, 278, 278], "M": [128, 129, 129, 130, 188, 188, 191, 202, 238, 239, 243, 243], "X": [136, 136, 136, 136, 184, 195, 200, 201, 230, 230, 235, 235]}, "dispersion_cm-1": {"(ζ, 0, 0)": {"ζ = 0": [0, 0, 0, 184, 184, 184, 198, 198, 198, 270, 270, 270], "ζ = 1/8*": [39, 39, 56, 184, 184, 184, 197, 199, 199, 266, 267, 267], "ζ = 1/4*": [75, 75, 110, 177, 177, 184, 196, 206, 206, 254, 259, 259], "ζ = 3/8*": [107, 107, 159, 160, 160, 184, 196, 218, 218, 232, 247, 247], "ζ = 1/2": [136, 136, 136, 136, 184, 195, 200, 201, 230, 230, 235, 235]}, "(ζ, ζ, 0)": {"ζ = 0": [0, 0, 0, 184, 184, 184, 198, 198, 198, 270, 270, 270], "ζ = 1/8*": [32, 56, 90, 181, 185, 186, 193, 198, 204, 264, 264, 264], "ζ = 1/4": [63, 107, 165, 168, 175, 179, 188, 198, 223, 248, 250, 251], "ζ = 3/8*": [97, 144, 147, 153, 156, 188, 197, 216, 224, 240, 240, 244], "ζ = 1/2": [128, 129, 129, 130, 188, 188, 191, 202, 238, 239, 243, 243]}, "(ζ, ζ, ζ)": {"ζ = 0": [0, 0, 0, 184, 184, 184, 198, 198, 198, 270, 270, 270], "ζ = 1/8*": [49, 49, 114, 177, 185, 185, 197, 197, 204, 262, 262, 262], "ζ = 1/4*": [89, 89, 158, 168, 168, 189, 189, 196, 208, 254, 255, 255], "ζ = 3/8*": [116, 116, 132, 142, 142, 149, 149, 156, 260, 269, 269, 269], "ζ = 1/2": [120, 120, 120, 130, 130, 130, 130, 130, 277, 278, 278, 278]}}, "density_of_states": {"bin_width_cm-1": 20, "percent_of_modes": [0, 0, 1, 2, 3, 5, 10, 12, 14, 12, 9, 7, 18, 5]}, "mean_frequency_cm-1": 185, "mean_frequency_by_element_cm-1": {"Ni": 192, "Cu": 182}, "debye_temperature_of_the_mean_frequency_K": 354, "widest_gap_cm-1": 0, "zero_point_energy_meV_per_atom": 34.3, "vibrational_free_energy_meV_per_atom": {"50 K": 34, "100 K": 32, "200 K": 16, "298 K": -10, "600 K": -133, "1000 K": -355}, "vibrational_entropy_J_per_K_mol_atoms": {"50 K": 1.7, "100 K": 8.3, "200 K": 21.0, "298 K": 30.0, "600 K": 46.7, "1000 K": 59.3}, "isochoric_heat_capacity_J_per_K_mol_atoms": {"50 K": 4.8, "100 K": 14.4, "200 K": 21.4, "298 K": 23.2, "600 K": 24.5, "1000 K": 24.8}, "isochoric_specific_heat_at_298_K_J_per_g_K": 0.373, "mean_on_site_force_constant_N_per_m": {"Ni": 137, "Cu": 135}, "rms_displacement_along_one_axis_at_298_K_Å": {"Ni": 0.074, "Cu": 0.074}, "rms_displacement_along_one_axis_at_0_K_Å": {"Ni": 0.041, "Cu": 0.041}}, "ground_state": {"method": "r²SCAN", "program": "dft", "energy_above_hull_meV_per_atom": 32, "magnetic_order": "none"}, "notes_on_the_results": {"notes": ["The zone's boundary is listed only where a wave doubles the cell. The softest mode there has 100% of its kinetic energy on Cu. Cu moves furthest.", "The spectrum has no gap wider than 6 cm⁻¹.", "The remaining notes are on the crystal's structure and ground state.", "Another structure of this formula, one built by analogy with a form of PdCu₃, in space group P4/mmm, lies 6 meV per atom below the crystal."]}, "run_times": {"this_property": ["r²SCAN single point (4 atoms, 3,456 k-points): 9 s on 4 vCPUs (AMD EPYC).", "r²SCAN single point, 10 runs: from 19 s (4 atoms, 3,456 k-points) to 2.4 min (16 atoms, 864 k-points) on 16 vCPUs (AMD EPYC), summing to 11 min.", "phonopy, phonon spectrum and thermal properties from given force constants (4 atoms): 2 s on 4 vCPUs (AMD EPYC).", "phonopy, phonon density of states from given force constants (4 atoms): 2 s on 4 vCPUs (AMD EPYC).", "phonopy, phonon dispersion from given force constants (4 atoms): 2 s on 4 vCPUs (AMD EPYC).", "Together these used 3.0 vCPU-hours."]}}